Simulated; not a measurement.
{"formula": "BaNb2N4", "space_group": "Cc", "property": "piezoelectric response", "method": {"name": "r²SCAN, from the Berry phases and stresses of strained cells, the Born charges and the vibrations at Γ, at 0 K", "program": "dft", "known_error": "In our tests of r²SCAN on three crystals like wurtzite, d₃₃ was 2 to 20% from the measured one, and a soft crystal's coefficients, or those whose electrons' and atoms' parts largely cancel, can be much further off."}, "notes": ["The coefficients are the independent ones of one domain, in Voigt's notation, with x along a and y in the plane of a and b. e is for a held strain, and d for a free crystal. Both change sign in the inverted crystal.", "The remaining notes are on the crystal's structure and ground state.", "The gap in r²SCAN is typically 20 to 30% too narrow, by our tests."], "caution": "Some of these results are doubtful; see the notes after them.", "values": {"largest_longitudinal_e_C_per_m2": 1.02, "largest_longitudinal_d_pC_per_N": null, "largest_shear_d_pC_per_N": null, "size_of_hydrostatic_d_pC_per_N": null, "largest_longitudinal_g_mV_m_per_N": 318, "largest_thickness_coupling_k2_percent": 12.8, "largest_shear_thickness_coupling_k2_percent": 27.2, "largest_clamped_film_e31f_C_per_m2": 1.45, "largest_harvesting_figure_GPa": 12.8, "e_C_per_m2": {"e11": 0.36, "e12": -0.76, "e13": -0.24, "e15": -0.09, "e24": -0.4, "e26": -0.73, "e31": -0.08, "e32": -0.3, "e33": -0.97, "e35": -0.12}, "d_pC_per_N": null, "elastic_constants_GPa": {"C11": 80.2, "C12": 35.7, "C13": 54.2, "C22": 40.3, "C23": 17.8, "C33": 56.8, "C44": 30.4, "C55": 31.0, "C66": 22.3, "C15": 3.2, "C25": -3.6, "C35": -0.2, "C46": -1.6}}, "structure": {"cell": {"a": 8.488, "b": 13.974, "c": 6.138, "beta": 131.95}, "sites": [["Ba", "4a", 0, 0.1119, 0], ["Nb", "4a", 0.0862, 0.434, 0.7218], ["Nb", "4a", 0.2708, 0.2239, 0.7625], ["N", "4a", 0.0292, 0.2394, 0.3504], ["N", "4a", 0.197, 0.4816, 0.5495], ["N", "4a", 0.2236, 0.3169, 0.9425], ["N", "4a", 0.2859, 0.0954, 0.912]], "relaxed_in": "r²SCAN", "starting_structure": "a calculated one from the Alexandria database"}, "ground_state": {"method": "r²SCAN", "program": "dft", "energy_above_hull_meV_per_atom": 39, "magnetic_order": "none"}, "notes_on_the_results": {"notes": ["The longitudinal e is largest in size along (x, y, z) = (0.38, 0.68, 0.62), at −1.02 C/m². Of that, −0.16 comes from the electrons with the atoms held, and −0.86 from the atoms' shifts.", "A plate's most nearly longitudinal thickness vibration has a coupling k² of up to 12.8%, with the plate's normal along (x, y, z) = (0.04, 0.00, 1.00). Along it, the static permittivity with the cell held is 13.3, and the stiffness against stretching is 57 GPa. A shear thickness vibration's k² is up to 27.2%, with the normal along (x, y, z) = (0.69, 0.00, 0.73). Its motion is along (x, y, z) = (−0.67, 0.00, 0.74), with an e of 0.56 C/m² in size and a stiffness at zero field of 6.5 GPa. The static permittivity along that normal is 14.6.", "In a film that its substrate holds in the plane, the transverse coefficient e₃₁,f, which is the charge on its faces for a stretch in the plane, is up to 1.45 C/m² in size, with the film's normal along (x, y, z) = (0.77, 0.23, 0.59). With that normal, e₃₁,f is −1.45 C/m² for a stretch along (x, y, z) = (0.16, 0.84, −0.53), against −0.35 for one across that. Of the −1.45, +0.92 comes from the electrons with the atoms held, and −2.37 from the atoms' shifts. The harvesting figure e₃₁,f²/ε is up to 12.8 GPa, with the normal along (x, y, z) = (0.79, 0.23, 0.57), where the film's relative permittivity is 18.5.", "The strain coefficients d are too unsure to count one by one, since together they would change by more than a quarter with C₁₁, C₂₂, … C₆₆ each 1 GPa stiffer and the vibrations stiffer by their likely error. Most of that change comes from the vibrations, the lowest of which is at 48 cm⁻¹. So stiffened, the largest longitudinal d would be 44.7 pC/N and the largest shear coefficient would be 101 pC/N. A plate's largest voltage coefficient g is less sensitive, and is 318 mV m/N in size, with the field along (x, y, z) = (0.05, 0.00, 1.00). The hydrostatic coefficient is too unsure to count as a result, since a small error in the forces would change it by more than a quarter.", "Those oversensitive figures came out as follows: the largest longitudinal d 61.5 pC/N, the largest shear coefficient 145.3 pC/N and the hydrostatic coefficient 50.3 pC/N.", "The remaining notes are on the crystal's structure and ground state.", "The crystal lies 39 meV per atom above another structure of this formula, one from the Materials Project in space group Pa-3."]}, "run_times": {"this_property": ["r²SCAN DFPT Γ-point phonons, permittivity and Born charges with their ground state (14 atoms, 60 k-points, further k-points of its own for the field's response): 71 s on 16 vCPUs (Intel Xeon).", "r²SCAN single point with Berry-phase polarisation, 9 runs (14 atoms, 4×4×4 k-mesh): 28 to 70 s each on 4 vCPUs (Intel Xeon), summing to 7.0 min.", "Together these used 47 vCPU-minutes."]}}